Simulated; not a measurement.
{"material": "perovskite BaTiO₃ with 2 Sr for Ba and 2 Zr for Ti in 8 formula units, with its cations in a quasi-random order, stress-free", "wanted": "its permittivity, soft modes and gap, as a capacitor's dielectric", "series": ["perovskite BaTiO₃ with n times 1 Sr for Ba and 1 Zr for Ti, with its cations in a quasi-random order, stress-free: the share changes", "perovskite BaTiO₃ with 2 M for Ba and 2 Zr for Ti in 8 formula units, with its cations in a quasi-random order, stress-free: M changes", "perovskite BaTiO₃ with 2 Sr for Ba and 2 M for Ti in 8 formula units, with its cations in a quasi-random order, stress-free: M changes", "perovskite BaTiO₃ with 2 Sr for Ba in 8 formula units, made neutral, with its cations in a quasi-random order, stress-free: what makes it neutral changes", "perovskite ATiO₃ with 2 Sr for A and 2 Zr for Ti in 8 formula units, with its cations in a quasi-random order, stress-free: A changes"], "method": "Plane-wave PAW DFT in VASP 6.6.1 (a patched build, r10), at 0 K and without spin, in a neutral periodic cell, Ba₆Sr₂Ti₆Zr₂O₂₄. It has a cutoff of 600 eV, mostly the GW potentials, a correction for Pulay stress, and 8 k-points, moved a quarter of a step off Γ. Its cations' order is the one in that cell whose pair correlations are nearest to a random alloy's. The learned potential PET-MAD searched for distortions from 34 shaken starts, and PBEsol relaxed its lowest 3 minima and went on from the lowest. As the cell repeats, its added Sr and Zr atoms form endless rows of sites under 4 Å apart. Each functional relaxed the atoms and the lattice itself, and went on downhill wherever a vibration at Γ was unstable, alone or with a strain, whose stiffness was taken from the learned potential. So only distortions with this cell's period were tried. PBEsol then relaxed the cell again from the forms into which a field of 1 MV/cm, in any functional, had switched it while storing under a quarter of its work. The forms that the field gave in r²SCAN+rVV10 and the LDA were also relaxed in their own functional. The other functionals relaxed PBEsol's lowest too, and each kept its own lowest. Force constants are by central differences: along all 117 directions in PBEsol, and along the soft and polar ones (19 in r²SCAN+rVV10 and 20 in the LDA) in the others, with PBEsol's between the rest. Optical permittivities and Born charges are by perturbation theory, which VASP doesn't have for meta-GGAs. So each permittivity that is labelled r²SCAN+rVV10 has that functional's structure and forces, but PBEsol's optical part and Born charges on that structure. For fields of 1 MV/cm, the atoms are relaxed at fixed strain under the field's forces on their zero-field Born charges, with the symmetry that the field leaves. Gaps are on a finer mesh through Γ. A hybrid's is for the r²SCAN+rVV10 structure, as PBEsol's gap there plus the hybrid's change from it on a coarse mesh. The dielectric-dependent hybrid is PBE0 with its share of exact exchange set to 1 over PBEsol's mean optical permittivity there.", "definitions": "Permittivities are relative and at fixed strain, for one domain with classical ions at 0 K, and have no part from moving walls, hopping defects or carriers. a, b and c are the conventional axes of the ideal perovskite structure, as this cell deforms them. Where it shears them, values along a, b and c are along the three perpendicular directions that lie nearest to them. A mean is a third of the trace. A numerical range is for every force constant being 0.1 eV/Å² stiffer or softer, and a permittivity is given as over a value where a direction that carries a dipole is too flat to resolve. The permittivity between two fields is the change in electric displacement over the change in field, each applied to the relaxed cell. An axis's soft mode is the lowest transverse vibration that gives at least a tenth of the ions' permittivity along it, or else the one that gives most. Where several give about a tenth, a slight change in the forces can change which that is. A negative frequency is an imaginary one. A polar distortion is one that allows a polarisation which the ions on their ideal sites wouldn't, and may be only a dopant's off-centring. Shifts are from the nearest ideal sites, less the anions' mean shift. Their polarisation has no part from the electrons, and includes that of the atoms that move around a dopant or vacancy, which isn't ferroelectricity. Space groups hold within 0.012 Å, and coordinations are Hoppe's effective ones. A cell's framework is the bonds of the cations on Ti's sites, up to 1.3 times each one's mean length. The cell counts as its phase while it keeps most of the ideal framework's bonds, gains few others, and keeps roughly its shape, so it may be tilted, distorted, or rebuilt around a dopant.", "known_errors": ["Against measurements, where the first method is judged by marks that were set beforehand. In these checks alone, a cell with any polar distortion counts as having a 1/ε of 0, since none of the measured crystals is ferroelectric.", "1/ε of titanates and KTaO₃ at room temperature, in r²SCAN+rVV10, PBEsol and the LDA: 5 values are off by a mean 46%, 61% and 32%, or with signs −43%, −61% and −12% (mark 20%). That misses. Scored again afterwards, with each polar cell's own permittivity: 5 values are off by a mean 36%, 42% and 32%, or with signs −33%, −41% and −12%.", "1/ε of rutile, titanates and BaZrO₃ under 50 K, in r²SCAN+rVV10, PBEsol and the LDA: 6 values are off by a mean 32%, 49% and 31%, or with signs −27%, −49% and −2.7% (mark 20%). That misses.", "1/ε between undoped oxides or their axes, in r²SCAN+rVV10, PBEsol and the LDA: 20 changes are off by 23%, 24% and 26% of their mean size (mark 50%); the sign is right in 20, 20 and 20 of 20 (mark 80%). That passes. Scored again afterwards, with each polar cell's own permittivity: 20 changes are off by 24%, 26% and 26% of their mean size; the sign is right in 20, 19 and 20 of 20.", "1/ε with doping or alloying, in rutile, perovskites and MgO, where Al in rutile has only a sign, in r²SCAN+rVV10, PBEsol and the LDA: 7 changes are off by 132%, 122% and 136% of their mean size (mark 50%); the sign is right in 8, 5 and 7 of 10 (mark 80%). That misses. Scored again afterwards, with each polar cell's own permittivity: 7 changes are off by 62%, 72% and 63% of their mean size; the sign is right in 8, 6 and 7 of 10.", "Whether a crystal, alloy or strained film is ferroelectric when cold, in r²SCAN+rVV10, PBEsol and the LDA: it's right in 17, 15 and 17 of 19 (mark 80%). That passes.", "SrTiO₃'s permittivity between ±1 MV/cm at room temperature, from a fit that is probably extrapolated, and which of two directions in rutile a field lowers more, in r²SCAN+rVV10, PBEsol and the LDA: 1 value is off by 39%, 54% and 17%, or with signs 39%, 54% and 17% (mark 30%); the sign is right in 1, 1 and 1 of 1 (mark 100%). That misses.", "Undoped oxides' soft modes at room temperature, in r²SCAN+rVV10, PBEsol and the LDA: 11 values are off by a mean 17%, 27% and 15%, or with signs −14%, −27% and −9% (mark 15%). That misses.", "Undoped oxides' lattice constants at room temperature, in r²SCAN+rVV10, PBEsol and the LDA: 12 values are off by a mean 0.2%, 0.3% and 1.2%, or with signs −0.2%, −0.3% and −1.2% (mark 0.5%). That passes.", "Undoped oxides' optical permittivity, which for the first method is PBEsol's on its structure, in r²SCAN+rVV10, PBEsol and the LDA: 7 values are off by a mean 15%, 16% and 15%, or with signs 15%, 16% and 15% (mark 10%). That misses.", "Undoped oxides' gaps, mostly optical ones, in HSE06, the dielectric-dependent hybrid, r²SCAN+rVV10, PBEsol and the LDA: 18 values are off by a mean 8%, 6%, 29%, 42% and 40%, or with signs −2.6%, 3.0%, −29%, −42% and −40% (mark 10%); 11 changes are off by 38%, 20%, 38%, 48% and 43% of their mean size (mark 50%); the sign is right in 10, 11, 10, 9 and 10 of 11 (mark 80%). That passes.", "A ferroelectric cell's permittivity is that of one frozen domain. So a dopant or strain that makes it more polar can lower it here, and yet raise it at room temperature, by bringing the Curie point nearer. No such permittivity has a check against measurements.", "A finer k-mesh moved a soft mode's force constant by up to 0.1 eV/Å² in rutile, anatase and SrTiO₃, which is about 3% of a permittivity of 100, and 30% of one of 1,000. Equivalent axes can differ by as much. Four cases were repeated whole on finer meshes, which moved their gaps by under 1%.", "In the first 63 repeats in Quantum ESPRESSO, with other potentials, PBEsol's 1/ε differed by a median 3%. Soft crystals differed more: KTaO₃'s permittivity was about 330 here and 2,500 there, and BaO's 109 and 75.", "A doped cell is one arrangement, and not an average over them. So the arrangement, and the cell's shape, can decide the sign of a change, and of a trend with the share.", "The learned potential slightly favours polar forms. Of the first 135 cells that were searched again from another seed, two ended lower, by 1 and 4 meV per formula unit. "], "doubts": ["Some of these results are doubtful; see the notes after them."], "static_permittivity_along_a_b_c": {"r²SCAN+rVV10": [29.7, 52.2, 52.2], "PBEsol": [32.4, 59.5, 59.5], "LDA": [35.2, 73.2, 73.2]}, "mean_static_permittivity": {"r²SCAN+rVV10": 44.7, "PBEsol": 50.5, "LDA": 60.5}, "principal_static_permittivities": {"r²SCAN+rVV10": [27.8, 53.0, 53.4], "PBEsol": [30.2, 60.6, 60.7], "LDA": [32.9, 72.5, 76.2]}, "optical_permittivity_along_a_b_c": {"PBEsol on the r²SCAN+rVV10 structure": [5.27, 5.57, 5.57], "PBEsol": [5.27, 5.58, 5.58], "LDA": [5.39, 5.69, 5.69]}, "along c (the most polarisable axis in PBEsol)": {"static_permittivity's_numerical_range": {"r²SCAN+rVV10": [50.8, 53.7], "PBEsol": [57.6, 61.7], "LDA": [70.1, 76.9]}, "permittivity_between_fields_of_±1_MV_per_cm": {"r²SCAN+rVV10": 54.6, "PBEsol": 64.3, "LDA": 181}, "polarisation_gained_in_each_field_uC_per_cm2": {"r²SCAN+rVV10": [4.19, 5.3], "PBEsol": [4.79, 6.42], "LDA": [5.53, 26.32]}, "energy_stored_in_each_field_J_per_cm3": {"r²SCAN+rVV10": [2.04, 2.82], "PBEsol": [2.3, 3.5], "LDA": [2.64, 6.4]}}, "soft_mode_along_a_b_c_per_cm": {"r²SCAN+rVV10": [153, 203, 203], "PBEsol": [132, 124, 124], "LDA": [135, 122, 122]}, "its_share_of_the_ions'_permittivity": {"r²SCAN+rVV10": [0.13, 0.2, 0.2], "PBEsol": [0.15, 0.12, 0.12], "LDA": [0.12, 0.12, 0.12]}, "the_cell's_lowest_and_highest_optical_vibration_per_cm": {"PBEsol": [44, 828]}, "gap_eV": {"r²SCAN+rVV10": 2.84, "PBEsol": 2.41, "LDA": 2.33, "HSE06": 3.96, "dielectric-dependent hybrid": 4.09}, "dielectric-dependent_hybrid's_share_of_exact_exchange": 0.183, "space_group": {"r²SCAN+rVV10": "Cm, with a polar distortion", "PBEsol": "Cm, with a polar distortion", "LDA": "Cm, with a polar distortion"}, "a_b_c_A": {"r²SCAN+rVV10": [4.094, 4.015, 4.015], "PBEsol": [4.087, 4.001, 4.001], "LDA": [4.039, 3.966, 3.966]}, "angles_deg": {"r²SCAN+rVV10": [90.1, 90.2, 89.8], "PBEsol": [90.1, 90.2, 89.8], "LDA": [90.1, 90.2, 89.8]}, "volume_per_formula_unit_A3": {"r²SCAN+rVV10": 65.98, "PBEsol": 65.43, "LDA": 63.54}, "mean_polar_shift_of_Ti_along_a_b_c_A": {"r²SCAN+rVV10": [-0.174, -0.068, 0.068], "PBEsol": [-0.18, -0.068, 0.068], "LDA": [-0.161, -0.053, 0.053]}, "polarisation_of_the_ions'_shifts_by_formal_charges_uC_per_cm2": {"r²SCAN+rVV10": 21.7, "PBEsol": 23.2, "LDA": 20.6}, "mean_angle_at_the_anions_that_join_octahedra_deg": {"r²SCAN+rVV10": 172.7, "PBEsol": 172.5, "LDA": 173.2}, "what_explains_them_in_r²SCAN+rVV10": {"by_element": {"Sr": {"mean_bond_A": 2.797, "shortest_bond_A": 2.668, "coordination": 11.3, "largest_shift_A": 0.2, "mean_PBEsol_born_charge_along_a_b_c_e": [2.61, 2.58, 2.58]}, "Ba": {"mean_bond_A": 2.863, "shortest_bond_A": 2.773, "coordination": 11.8, "largest_shift_A": 0.12, "mean_PBEsol_born_charge_along_a_b_c_e": [2.83, 2.75, 2.75]}, "Ti": {"mean_bond_A": 1.932, "shortest_bond_A": 1.83, "coordination": 4.9, "largest_shift_A": 0.22, "mean_PBEsol_born_charge_along_a_b_c_e": [5.37, 6.12, 6.12]}, "Zr": {"mean_bond_A": 2.074, "shortest_bond_A": 2.03, "coordination": 6.0, "largest_shift_A": 0.06, "mean_PBEsol_born_charge_along_a_b_c_e": [6.26, 6.66, 6.66]}, "O": {"largest_shift_A": 0.1, "mean_PBEsol_born_charge_along_a_b_c_e": [-2.79, -2.99, -2.99]}}, "framework's_bonds": {"ideal": 48, "lost": 0, "new": 0}, "valence_edge": {"over_the_mean_potential_at_the_oxygen_cores_eV": 122.07, "elements'_shares": {"O": 0.99}}, "conduction_edge": {"over_the_mean_potential_at_the_oxygen_cores_eV": 124.91, "elements'_shares": {"Ti": 0.82, "Zr": 0.09, "O": 0.06}}}, "changes": {"from": "perovskite BaTiO₃, stress-free", "1000 over the mean static permittivity": {"r²SCAN+rVV10": 1.9, "PBEsol": 1.9, "LDA": 5.3, "methods_agree_on_the_sign": "yes"}, "the permittivity between fields of ±1 MV/cm along the most polarisable axis": {"r²SCAN+rVV10": 1.2, "PBEsol": -2.1, "LDA": -78.0, "methods_agree_on_the_sign": "too close to tell"}, "the gap, in eV": {"r²SCAN+rVV10": 0.09, "PBEsol": 0.09, "LDA": 0.2, "HSE06": 0.09, "dielectric-dependent hybrid": 0.21, "methods_agree_on_the_sign": "yes"}}, "r²SCAN+rVV10_structure": {"cell_A": [[8.188, 0.016, -0.016], [0.016, 8.029, -0.009], [-0.016, -0.009, 8.029]], "fractional_positions": {"Sr": "0.9872 0.9914 0.0086; 0.4872 0.9914 0.0086", "Ba": "0.9953 0.9929 0.4983; 0.9953 0.5017 0.0071; 0.9952 0.5034 0.4966; 0.4953 0.9929 0.4983; 0.4953 0.5017 0.0071; 0.4952 0.5034 0.4966", "Ti": "0.2341 0.2360 0.2477; 0.2362 0.7439 0.2561; 0.2341 0.7523 0.7640; 0.7341 0.2360 0.2477; 0.7362 0.7439 0.2561; 0.7341 0.7523 0.7640", "Zr": "0.2505 0.2487 0.7513; 0.7505 0.2487 0.7513", "O": "0.2579 0.2495 0.0093; 0.0107 0.2455 0.2459; 0.2545 0.0025 0.2425; 0.2553 0.2518 0.4885; 0.0026 0.2461 0.7539; 0.2579 0.9907 0.7505; 0.2545 0.7575 0.9975; 0.0088 0.7571 0.2429; 0.2519 0.5094 0.2462; 0.2519 0.7538 0.4906; 0.0107 0.7541 0.7545; 0.2553 0.5115 0.7482; 0.7579 0.2495 0.0093; 0.5107 0.2455 0.2459; 0.7545 0.0025 0.2425; 0.7553 0.2518 0.4885; 0.5026 0.2461 0.7539; 0.7579 0.9907 0.7505; 0.7545 0.7575 0.9975; 0.5088 0.7571 0.2429; 0.7519 0.5094 0.2462; 0.7519 0.7538 0.4906; 0.5107 0.7541 0.7545; 0.7553 0.5115 0.7482"}}, "notes_on_the_results": {"doubts": ["In the LDA a field of 1 MV/cm seems to switch the cell to another polarisation or form, which may even lie slightly lower, so the permittivity between the fields includes that jump, and may not be reversible.", "In r²SCAN+rVV10, PBEsol and the LDA the cell is polar, so its permittivity may be a frozen ferroelectric's, and far from that at room temperature.", "In the LDA a vibration is so flat that the space group, and the directions of any tilts or polarisation, aren't settled."]}, "run_times": ["a search with the learned potential PET-MAD, 3 runs (20 to 40 atoms): 70 to 313 s each on 16 vCPUs (AMD EPYC).", "PBEsol relaxation in VASP, 7 runs (40 atoms): 367 to 1,516 s each on 32 vCPUs (AMD EPYC, Intel Xeon).", "PBEsol forces on displaced atoms in VASP, 11 runs (40 atoms): 1,461 to 2,708 s each on 32 vCPUs (AMD EPYC, Intel Xeon).", "r²SCAN+rVV10 relaxation in VASP, 4 runs (40 atoms): 1,750 to 2,468 s each on 32 vCPUs (AMD EPYC).", "PBEsol permittivity and Born charges by perturbation theory in VASP, 4 runs (40 atoms): 1,668 to 2,548 s each on 32 vCPUs (AMD EPYC).", "r²SCAN+rVV10 forces on displaced atoms in VASP, 11 runs (40 atoms): 1,016 to 1,654 s each on 32 vCPUs (AMD EPYC, Intel Xeon).", "r²SCAN+rVV10 relaxation under constant forces in VASP, 7 runs (40 atoms): 1,220 to 1,948 s each on 32 vCPUs (AMD EPYC, Intel Xeon).", "PBEsol relaxation under constant forces in VASP, 5 runs (40 atoms): 284 to 1,231 s each on 32 vCPUs (AMD EPYC, Intel Xeon).", "LDA relaxation in VASP, 3 runs (40 atoms): 418 to 852 s each on 32 vCPUs (AMD EPYC, Intel Xeon).", "LDA forces on displaced atoms in VASP, 5 runs (40 atoms): 539 to 1,514 s each on 32 vCPUs (AMD EPYC, Intel Xeon).", "LDA permittivity and Born charges by perturbation theory in VASP, 2 runs (40 atoms): 2,560 to 4,639 s each on 32 vCPUs (AMD EPYC, Intel Xeon).", "LDA relaxation under constant forces in VASP, 5 runs (40 atoms): 438 to 1,239 s each on 32 vCPUs (AMD EPYC, Intel Xeon).", "r²SCAN+rVV10 levels on a fine mesh in VASP (40 atoms): 1,036 s on 32 vCPUs (AMD EPYC).", "PBEsol levels on a fine mesh in VASP, 2 runs (40 atoms): 680 to 831 s each on 32 vCPUs (AMD EPYC).", "LDA levels on a fine mesh in VASP (40 atoms): 719 s on 32 vCPUs (AMD EPYC).", "HSE06 single point in VASP, 3 runs (20 to 40 atoms): 410 to 1,197 s each on 32 vCPUs (AMD EPYC).", "dielectric-dependent hybrid single point in VASP (40 atoms): 775 s on 32 vCPUs (Intel Xeon).", "PBEsol relaxation in VASP, 6 runs (20 atoms): 110 to 265 s each on 16 vCPUs (AMD EPYC, Intel Xeon).", "PBEsol forces on displaced atoms in VASP, 4 runs (20 atoms): 511 to 845 s each on 16 vCPUs (AMD EPYC, Intel Xeon).", "r²SCAN+rVV10 relaxation in VASP, 2 runs (20 atoms): 628 to 877 s each on 16 vCPUs (AMD EPYC).", "PBEsol permittivity and Born charges by perturbation theory in VASP, 2 runs (20 atoms): 721 to 1,120 s each on 16 vCPUs (AMD EPYC, Intel Xeon).", "r²SCAN+rVV10 forces on displaced atoms in VASP, 4 runs (20 atoms): 716 to 859 s each on 16 vCPUs (AMD EPYC, Intel Xeon).", "LDA relaxation in VASP, 2 runs (20 atoms): 174 to 265 s each on 16 vCPUs (AMD EPYC, Intel Xeon).", "LDA forces on displaced atoms in VASP, 3 runs (20 atoms): 176 to 689 s each on 16 vCPUs (AMD EPYC).", "PBEsol levels on a fine mesh in VASP, 2 runs (20 atoms): 223 to 291 s each on 16 vCPUs (AMD EPYC)."]}